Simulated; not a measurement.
{"formula": "Zn2V2O7", "space_group": "C2/c", "property": "core-level binding energy in X-ray photoemission", "of": {"line": "O 1s"}, "method": {"name": "HSE06 without the valence electrons' spin–orbit coupling, with a core electron taken out of one atom in a supercell of 88 atoms, and the valence electrons relaxed (ΔSCF)", "program": "dft", "known_error": "In our tests without moments, this calculation in HSE06 missed 25 measured lines of B to Ti by 0.45 eV on average, mostly on the low side."}, "notes": ["The hole leaves the supercell charged. The DFT code adds 0.47 eV for its periodic images, with the electrons' permittivity of 4.1 to 4.3 that it gives in r²SCAN.", "Counted from the valence band's top, an energy tells as much of that top as of the atom's charge, and a spectrum that is counted from the Fermi level would lie higher.", "The sites of O are numbered as the structure lists them, and a value without a site is the mean over its atoms.", "The energies are the calculation's own, with no measured line to set their scale. In the supercell, the DFT code's search for a lower state of the electrons was off. Satellites, vibrations and surfaces are left out.", "The remaining notes are on the crystal's structure and ground state.", "In our tests on thirteen oxides of pentavalent V, the gap in r²SCAN was from 13% narrower than the measured one to 30% wider, and more often wider."], "structure": {"cell": {"a": 7.466, "b": 8.264, "c": 10.099, "beta": 111.62}, "sites": [["Zn", "8f", 0.1774, 0.0744, 0.4792], ["V", "8f", 0.2439, 0.2546, 0.7937], ["O", "4e", 0, 0.6887, 0.25], ["O", "8f", 0.1108, 0.0962, 0.1048], ["O", "8f", 0.2151, 0.2704, 0.3617], ["O", "8f", 0.2162, 0.4167, 0.1143]], "relaxed_in": "r²SCAN", "starting_structure": "a calculated one from the Materials Project"}, "values": {"binding_energy_from_the_valence_band_top_eV": 526.83, "binding_energy_from_the_valence_band_top_by_site_eV": {"O1": 527.15, "O2": 526.77, "O3": 526.79, "O4": 526.76}, "counted_from": "the valence band's top"}, "ground_state": {"method": "r²SCAN", "program": "dft", "energy_above_hull_meV_per_atom": 0, "magnetic_order": "none"}, "notes_on_the_results": {"notes": ["The same calculation in plain r²SCAN gives a mean of 528.31 eV. Part of that difference is the core's own, and alike in all of the element's crystals."]}, "run_times": {"this_property": ["HSE06 single point (22 atoms, 16 k-points): 1.7 min on 16 vCPUs (Intel Xeon).", "r²SCAN DFPT permittivity and Born charges with their ground state (22 atoms, 72 k-points): 3.2 min on 16 vCPUs (AMD EPYC).", "pydefect, image-charge correction: 2 s on 4 vCPUs (AMD EPYC).", "HSE06 ΔSCF core-level binding energy from a ground state and a spin-polarised core-hole run, 4 runs (88 atoms, 4 k-points): 14 to 37 min each on 32 vCPUs (AMD EPYC), summing to 90 min.", "r²SCAN single point (22 atoms, 16 k-points): 5 s on 4 vCPUs (AMD EPYC).", "r²SCAN ΔSCF core-level binding energy from a ground state and a spin-polarised core-hole run, 4 runs (88 atoms, 4 k-points): 67 s to 2.1 min each on 16 vCPUs, summing to 5.6 min.", "Together these used 51 vCPU-hours."]}}